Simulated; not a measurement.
{"formula": "Sr2Zn3AlSn4", "space_group": "P-4m2", "property": "orbital make-up of the electronic states", "method": {"name": "r²SCAN, with Löwdin's projections of the states", "program": "our DFT code", "known_error": "In our tests on 61 crystals, our DFT code and VASP agreed within 0.05 eV on a centre and 1 point on a share nine times in ten, but another choice of orbitals often changes a share by 10 to 60% of itself, and typically moves a centre by 0.1 eV, or by 0.3 for an early metal's d and 0.7 for a metal's p."}, "notes": ["Our DFT code projects the states on free atoms' orbitals, made orthogonal by Löwdin's method, and our own script averages over energy, so counts and shares are approximate.", "A shell's centre is the mean energy of the middle 80% of its filled states, over all its element's atoms, and its marks are the means around their 10% and 90% points. Its count includes its share of the bonds, so a formally empty shell has one too.", "In our tests against measurement (in arXiv:1505.05245 and arXiv:2007.11150), r²SCAN put the d states of Zn and Cd 1.6 to 3.2 eV too high.", "Energies are from the Fermi level, and states are counted down to −17 eV. A shell may have gaps between its marks, so its centre is a mean and needn't be a level. Weight in a distant band can pull a mark far out, and the centre too.", "Densities of states are of both spins, and are converged to about 5%, except beside narrow peaks and in dips. Those at the Fermi level are averaged over about 0.1 eV, so beside a steep edge they take in its tail.", "The rest of the states lies in shells that aren't named, such as most elements' outer s, or in no orbital, as between the atoms. Most metals' empty p shells aren't projected on, so their neighbours' counts and shares take in part of that weight.", "The empty d shell of Sr is projected on for the shares, and not for the counts.", "The d shell of Sr is wide enough to take in part of the neighbours' states, so its weight at the Fermi level can be too high.", "These states are calculated without spin–orbit coupling, which would split Sn 5p."], "structure": {"cell": {"a": 4.706, "c": 11.186}, "sites": [["Sr", "2g", 0, 0.5, 0.2505], ["Zn", "1a", 0, 0, 0], ["Zn", "2g", 0, 0.5, 0.6331], ["Al", "1b", 0.5, 0.5, 0], ["Sn", "1c", 0.5, 0.5, 0.5], ["Sn", "1d", 0, 0, 0.5], ["Sn", "2g", 0, 0.5, 0.8675]], "relaxed_in": "r²SCAN", "starting_structure": "a calculated one from the Alexandria database"}, "values": {"filled_shells": {"Zn 3d": {"electrons_per_atom": 10.0, "centre_eV": -7.97, "lower_mark_eV": -8.3, "upper_mark_eV": -7.6}, "Al 3p": {"electrons_per_atom": 2.2, "centre_eV": -4.3, "lower_mark_eV": -9.0, "upper_mark_eV": -1.4}, "Sn 5s": {"electrons_per_atom": 1.6, "centre_eV": -7.76, "lower_mark_eV": -10.1, "upper_mark_eV": -3.1}, "Sn 5p": {"electrons_per_atom": 3.6, "centre_eV": -3.06, "lower_mark_eV": -6.7, "upper_mark_eV": -0.9}}, "states_at_the_fermi_level_per_eV_per_atom": 0.18, "mean_states_per_eV_per_atom_in_ranges_from_the_fermi_level": {"−1.5 to 0 eV": 0.29, "−0.3 to 0 eV": 0.21, "0 to 0.3 eV": 0.2, "0 to 1.5 eV": 0.42}, "shares_at_the_fermi_level_percent": {"Sn 5p": 44, "Sr 4d": 15, "Sn 5s": 10, "Al 3p": 8, "Zn 3d": 1, "the rest": 22}, "states_at_the_fermi_level_per_eV_per_atom_of_its_element": {"Sr 4d": 0.14, "Zn 3d": 0.006, "Al 3p": 0.14, "Sn 5s": 0.047, "Sn 5p": 0.2}}, "ground_state": {"method": "r²SCAN", "program": "our DFT code", "energy_above_hull_meV_per_atom": 20, "magnetic_order": "none"}, "notes_on_the_results": {"notes": ["Within 1.5 eV of the Fermi level the density of states, per eV and atom and averaged over about 0.1 eV, is highest (0.62) at +1.00 eV. Within 1.5 eV of the Fermi level it is lowest (0.16) at −0.55 eV."]}, "run_times": {"this_property": ["Our DFT code, r²SCAN single point with density of states, 2 runs (10 atoms, 256 k-points, 1,176-point k-mesh for the density of states): 29 to 38 s each on 16 vCPUs (AMD EPYC).", "Of these, the runs added for the analysis of the shells (methods run: r²SCAN) used 10 vCPU-minutes.", "Of these, the runs added for the analysis of the Fermi level (methods run: r²SCAN) used 7.7 vCPU-minutes.", "A calculation may also rest on runs that weren't added for it."]}}